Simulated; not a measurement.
{"formula": "CrCo2ZnN", "space_group": "P4/mmm", "property": "Bader charges", "method": {"name": "r²SCAN, with Bader's analysis of the density", "program": "our DFT code", "known_error": "In our tests on over 100 crystals, our DFT code's and VASP's mean charges of an element differed by 0.01 e in the median, and by about 0.3 e at most, in perchlorates, where our DFT code's match a calculation with all the electrons."}, "notes": ["A Bader charge is not an oxidation state: in a salt it's usually smaller, and in an alloy it also counts how the atoms share the space.", "Our own script averages the atoms' charges, and gives any maximum of the density on a bond between two like atoms of a non-metal or metalloid to those atoms.", "Electrons between the atoms, as in an electride, count as an atom's unless the density has a maximum there.", "The remaining notes are on the crystal's structure and ground state.", "r²SCAN can give a metal moments that are too large, or that the real one lacks, and can choose the wrong order.", "r²SCAN puts the magnetic metals Cr, Fe and Co too low in energy beside many of their compounds, so this crystal's energy above the hull may be too high."], "values": {"mean_charges_e": {"Cr": 0.98, "Co": 0.25, "Zn": 0.0, "N": -1.47}, "mean_basin_volumes_Å3": {"Cr": 10.0, "Co": 11.2, "Zn": 13.1, "N": 8.1}}, "structure": {"cell": {"a": 3.758, "c": 3.78}, "sites": [["Cr", "1a", 0, 0, 0], ["Co", "2e", 0, 0.5, 0.5], ["Zn", "1c", 0.5, 0.5, 0], ["N", "1b", 0, 0, 0.5]], "relaxed_in": "r²SCAN", "starting_structure": "a calculated one from the Alexandria database"}, "ground_state": {"method": "r²SCAN", "program": "our DFT code", "energy_above_hull_meV_per_atom": 258, "magnetic_order": "ferromagnetic"}, "run_times": {"this_property": ["Our DFT code, r²SCAN single point with Bader charges (5 atoms, 1,600 k-points, spin-polarised): 56 s on 4 vCPUs (AMD EPYC)."]}}